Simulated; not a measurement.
{"molecule": "Pt(allyl)2", "what": "How bis(allyl)platinum ionises, takes up an electron and breaks into ions, in the gas", "formula": "C6H10Pt", "ligands": {"allyl": "allyl"}, "about": "Each species is calculated as one molecule in vacuum, in its lowest form found. Molecules are chosen to fill series, and some have never been made.", "series": ["The ions of M(allyl)2, in the gas", "The ions of Pt(allyl)X, in the gas", "The ions of PtX2, in the gas", "The ions of PtCp₂₋ₙ(allyl)ₙ, in the gas", "Ions by the loss of allyl from M(allyl)2, in the gas", "Ions by the loss of X from Pt(allyl)X, in the gas", "Ions by the loss of allyl from Pt(allyl)X, in the gas", "Ions by the loss of X from PtX2, in the gas"], "method": {"program": "PySCF 2.15.1, with density fitting. Our own code converges most of its orbitals, by direct minimisation, moves the atoms, and does some of its sums in a faster order.", "structures": "Relaxed in ωB97X-D3(BJ) and def2-TZVP (def2-SVP on C and H past 12 atoms), with core potentials beyond Kr, and with diffuse s and p functions for an anion. Differences of its forces gave the harmonic vibrations. Hirshfeld's charges and spins rest on spherical, spin-restricted Hartree–Fock atoms in their ground configurations, with fractional fillings.", "search": "A neutral's shapes, conformers and spins were searched with the learned potential OrbMol-v2, and then with DFT. Each ion was relaxed in its likely spins, first in def2-SVP, from the neutral's structure, from forms that the potential proposed and, with up to 8 atoms, from stretched and bent ones. It's the lowest form that any start reached, even if its bonds changed. Other isomers weren't searched for, and may lie lower. For Pt(allyl)2⁻, a low form with other bonds that the search had passed over was then tried in ωB97M-V. Whatever its spin, such a further form is given only if, with the shared terms, it's over 0.05 eV below the first in ωB97M-V, and below it in another functional too.", "energies": "Differences of single points on those structures, with all electrons and scalar relativity (X2C), in x2c-TZVPPall with diffuse s, p and d functions (on H, x2c-TZVPall with a diffuse s). Each electronic state is the lowest found in ωB97X-D3(BJ), and the other methods start from it. Open shells are unrestricted, and so is a singlet where that was found to lower it. The main method is ωB97M-V, whose VV10 term is added after convergence, and B2GP-PLYP is a double hybrid. Each species has the spin that is lowest in ωB97M-V, unless all three other functionals put another lower. PBE0, and r²SCAN more so, tend to spread a hole or an extra electron too widely, which makes such ions too stable. An anion counts only if it holds its electron, in ωB97M-V and at its own structure, since the energy of one that doesn't depends on the basis.", "CCSD(T)": "On BHandHLYP's determinant of the same state, in x2c-QZVPPall with diffuse s to f functions (on H, x2c-TZVPPall with diffuse s and p). The empty orbitals are cut to the natural ones with fillings over about 10⁻⁴, and MP2 adds the rest. The valence is correlated, with the outer core of groups 1 to 12 and the filled d shell of groups 13 and 14. It isn't extrapolated to a complete basis.", "shared_terms": "Every method's value includes the same spin–orbit shift, from two-component X2C with Boettger's screening, in a split-valence basis, with 30% exact and 70% non-collinear Slater exchange, whose spin part is scaled where a transition metal's spin would otherwise change. In tests that scaling itself lowered a state by up to 0.14 eV (2% of an ionisation energy), and which states had it isn't recorded. The shift can also miss much of a degenerate level's lowering, which matters most in small radicals of heavy metals. Adiabatic values and thresholds are for 0 K, with the same unscaled zero-point energies. Vertical ones have none. An affinity is positive where the anion lies below the neutral.", "neutrals_whose_search_was_refined_in_PBE0-D3(BJ)_in_dft": ["Pt(allyl)2", "Pt(allyl)", "allyl"]}, "checks_against_measurements": ["On 24 measured vertical ionisation energies of transition metals' compounds (d⁰ and d¹⁰ halides and oxides, metallocenes and two carbonyls), ωB97M-V is off by a mean of 0.22 eV (2.3%), which passes the limit of 5% that was set beforehand, as do its trends. It had no case like this one, so this counts as unchecked.", "On 23 measured adiabatic ionisation energies of transition metals' compounds (small oxides, carbonyls, Cp compounds and three monofluorides), ωB97M-V is off by a mean of 0.22 eV (2.9%), which passes the limit of 5% that was set beforehand, as do its trends. It had no case like this one, so this counts as unchecked.", "On 36 measured adiabatic electron affinities of transition metals' compounds (mostly oxides and carbonyls, with only two halides), ωB97M-V is off by a mean of 0.20 eV (9.8%), which passes the limit of 12% that was set beforehand, as do its trends. It had no case like this one, so this counts as unchecked.", "On 14 measured vertical detachment energies (two thirds of them of metal halides' closed-shell anions), ωB97M-V is off by a mean of 0.13 eV (2.7%), but that is too few to judge. It gave no value for 1 more. Its mean signed error is -2.0%, and its largest is 0.22 eV. Its differences between related molecules are 17% off, and 5 of the 5 that are clearly not zero have the right sign. The other methods' mean errors are PBE0-D3(BJ) 11.1% on 14, r²SCAN-D4 15.0% on 14, B2GP-PLYP-D3(BJ) 5.4% on 14, CCSD(T) 1.2% on 14.", "On 16 measured thresholds of dissociative ionisation (of halomethanes, three hydrides and three carbonyls), ωB97M-V is off by a mean of 0.25 eV (2.1%), which passes the limit of 3% that was set beforehand, as do its trends. It had no case like this one, so this counts as unchecked.", "Vertical affinities and the other thresholds have no check of their own."], "check_of_the_search": "120 of these molecules, of up to 25 atoms, were drawn at random and calculated again from other starts, with twice the search. Of 63 main-group ones, 59 kept their ionisation energies and adiabatic affinity within 0.05 eV (about 0.5% of an ionisation energy), and in 1 a value changed by over 0.2 eV or only one search found the ion. Of 57 with a transition metal, 54 kept their ionisation energies and adiabatic affinity within 0.05 eV (about 0.5% of an ionisation energy), and in none a value changed by over 0.2 eV or only one search found the ion.", "check_in_a_second_code": "Psi4 1.11 repeated ωB97M-V's single points for 56 small molecules drawn at random, from its own first guess and with no search for the electronic state. Of 99 adiabatic ionisation energies and affinities, 88 agree within 0.02 eV (about 0.2% of an ionisation energy, or 1% of an affinity), and 9 differ by over 0.1 eV. In 8 of those Psi4's total energies are the higher, as they would be if it stopped in a higher state. The median difference is 0.3 meV. ", "ionisation": {"vertical_ionisation_energy": {"eV": {"ωB97M-V": 7.88, "PBE0-D3(BJ)": 7.77, "r²SCAN-D4": 7.68, "B2GP-PLYP-D3(BJ)": 7.89, "CCSD(T)": 7.9}, "agreement": "They agree on its sign, and span 0.22 eV (3% of ωB97M-V's).", "of_which_eV": {"spin–orbit": -0.01}}, "adiabatic_ionisation_energy": {"eV": {"ωB97M-V": 7.5, "PBE0-D3(BJ)": 7.42, "r²SCAN-D4": 7.33, "B2GP-PLYP-D3(BJ)": 7.47, "CCSD(T)": 7.54}, "agreement": "They agree on its sign, and span 0.21 eV (3% of ωB97M-V's).", "of_which_eV": {"zero-point": 0.0, "spin–orbit": -0.04}}, "the_ion's_relaxation_from_the_neutral's_structure_in_ωB97M-V_eV": -0.35, "the_orbital_that_is_emptied_in_ωB97M-V": {"percent_on": {"C 2p": 79, "Pt 5d": 16}, "rms_radius_Å": 2.1, "without_that_electron_it_is_a": "doublet"}}, "attachment": {"adiabatic_electron_affinity": {"the_ion_is": "rearranged", "eV": {"ωB97M-V": -0.27, "PBE0-D3(BJ)": -0.13, "r²SCAN-D4": -0.14, "B2GP-PLYP-D3(BJ)": -0.19, "CCSD(T)": -0.13}, "agreement": "They agree on its sign, and span 0.14 eV (52% of ωB97M-V's).", "of_which_eV": {"zero-point": 0.01, "spin–orbit": 0.03}}, "anion's_vertical_detachment_energy": {"the_ion_is": "rearranged", "eV": {"ωB97M-V": 0.25, "PBE0-D3(BJ)": 0.31, "r²SCAN-D4": 0.39, "B2GP-PLYP-D3(BJ)": 0.29, "CCSD(T)": 0.34}, "agreement": "They agree on its sign, and span 0.14 eV (56% of ωB97M-V's).", "of_which_eV": {"spin–orbit": 0.01}}, "the_extra_electron's_orbital_in_the_relaxed_anion_in_ωB97M-V": {"percent_on": {"C 2p": 38, "Pt 6s": 29, "Pt 5d": 11, "beyond the free atoms' filled and partly filled shells": 19}, "rms_radius_Å": 2.5, "without_that_electron_it_is_a": "singlet"}, "notes": ["At the neutral's structure, Pt(allyl)2⁻ isn't bound in these calculations, so no vertical affinity is given.", "Pt(allyl)2⁻ has 1 new C–C contact at a bonding distance (1.56 Å).", "A spectrum is unlikely to show the adiabatic value, since that form is so unlike the neutral, and a barrier may lie between them.", "In the search's def2-SVP, the lowest form with the neutral's bonds is a doublet 0.3 eV higher, which may not be a minimum.", "In ωB97M-V the anion lies above the neutral and a free electron, so it's at best metastable."]}, "breaking": {"a_threshold_is": "The least energy that an electron has to bring, for two parts at rest in their lowest forms. An ion can appear later than that, since no barrier or rate of breaking is calculated, and attachment happens only at the molecule's resonances, which aren't calculated either. A negative threshold means that the step gives out energy. To break a bond into neutrals or an ion pair, an electron usually has to excite the molecule first, which can take several eV more than the energy given. Only the breaks that are listed were calculated, and another, such as one within a ligand or the loss of H2 or HX, may need less.", "breaks": [{"parts": [{"species": "Pt(allyl)", "name": "(allyl)platinum", "spins": {"Pt(allyl)": "doublet"}, "notes": ["Its ions weren't calculated here."]}, {"species": "allyl", "name": "allyl radical", "spins": {"allyl": "doublet", "allyl⁺": "singlet", "allyl⁻": "singlet"}, "in_ωB97M-V_eV": {"adiabatic ionisation energy": 8.01, "adiabatic electron affinity": 0.49}}], "thresholds": [{"bond dissociation energy at 0 K": "Pt(allyl)2 → Pt(allyl) + allyl", "eV": {"ωB97M-V": 4.07, "PBE0-D3(BJ)": 4.01, "r²SCAN-D4": 3.86, "B2GP-PLYP-D3(BJ)": 4.18, "CCSD(T)": 4.1}, "agreement": "They agree on its sign, and span 0.32 eV (8% of ωB97M-V's).", "of_which_eV": {"zero-point": -0.19, "spin–orbit": -0.01}}, {"dissociative ionisation": "e⁻ + Pt(allyl)2 → Pt(allyl) + allyl⁺ + 2 e⁻", "eV": {"ωB97M-V": 12.08, "PBE0-D3(BJ)": 12.19, "r²SCAN-D4": 12.17, "B2GP-PLYP-D3(BJ)": 12.15, "CCSD(T)": 12.19}, "agreement": "They agree on its sign, and span 0.11 eV (1% of ωB97M-V's).", "of_which_eV": {"zero-point": -0.13, "spin–orbit": -0.01}, "dissociation_energy_of_Pt(allyl)2⁺_into_these_in_ωB97M-V_eV": 4.58}, {"dissociative attachment": "e⁻ + Pt(allyl)2 → Pt(allyl) + allyl⁻", "eV": {"ωB97M-V": 3.58, "PBE0-D3(BJ)": 3.61, "r²SCAN-D4": 3.53, "B2GP-PLYP-D3(BJ)": 3.71, "CCSD(T)": 3.63}, "agreement": "They agree on its sign, and span 0.18 eV (5% of ωB97M-V's).", "of_which_eV": {"zero-point": -0.27, "spin–orbit": -0.01}, "dissociation_energy_of_Pt(allyl)2⁻_into_these_in_ωB97M-V_eV": 3.31}]}], "notes": ["Some or all of the channels that give an ion of Pt(allyl) are missing here, and they may need much less than those given."]}, "structures": [{"species": "Pt(allyl)2", "spin": "singlet", "in_ωB97X-D3(BJ)": {"parts": [{"part": "Pt", "count": 1, "Hirshfeld_charge_e": 0.27}, {"part": "allyl", "count": 2, "distances_Å": {"Pt–C": [2.114, 2.156, 2.156]}, "Hirshfeld_charge_e": -0.14}], "angles_degrees": {"allyl–Pt–allyl": [178]}, "zero_point_energy_eV": 3.896, "atoms_Å": "Pt 0.000 0.000 0.000; C -0.952 1.918 -0.253; C -1.913 0.868 -0.235; C -1.818 -0.228 -1.137; H -0.565 2.289 -1.210; H -0.976 2.654 0.554; H -2.544 0.756 0.655; H -1.514 -0.057 -2.176; H -2.482 -1.082 -0.984; C 2.009 0.327 0.710; C 1.610 -1.024 0.909; C 1.145 -1.818 -0.177; H 2.208 0.942 1.591; H 2.574 0.605 -0.188; H 1.383 -1.354 1.930; H 1.628 -1.740 -1.158; H 0.705 -2.793 0.047"}}, {"species": "Pt(allyl)2⁺", "spin": "doublet", "⟨S²⟩_in_ωB97M-V": 0.76, "starts_relaxed": {"by the learned potential": 28, "by DFT": 2}, "in_ωB97X-D3(BJ)": {"parts": [{"part": "Pt", "count": 1, "Hirshfeld_charge_e": 0.43, "Hirshfeld_spin": 0.33}, {"part": "allyl", "count": 2, "distances_Å": {"Pt–C": [2.129, 2.182, 2.184]}, "Hirshfeld_charge_e": 0.29, "Hirshfeld_spin": 0.34}], "angles_degrees": {"allyl–Pt–allyl": [160]}, "zero_point_energy_eV": 3.896, "atoms_Å": "Pt 0.000 0.000 0.000; C -0.830 1.952 -0.520; C -1.836 0.950 -0.510; C -1.674 -0.153 -1.391; H -0.318 2.215 -1.452; H -0.816 2.712 0.267; H -2.576 0.912 0.297; H -1.212 -0.015 -2.374; H -2.320 -1.031 -1.282; C 2.108 0.375 0.426; C 1.771 -0.987 0.651; C 1.256 -1.727 -0.447; H 2.324 1.026 1.279; H 2.517 0.693 -0.538; H 1.692 -1.379 1.672; H 1.615 -1.533 -1.463; H 0.811 -2.712 -0.273"}}, {"species": "Pt(allyl)2⁻", "spin": "doublet", "⟨S²⟩_in_ωB97M-V": 0.76, "starts_relaxed": {"by the learned potential": 24, "by DFT": 4}, "in_ωB97X-D3(BJ)": {"parts": [{"part": "Pt", "count": 1, "Hirshfeld_charge_e": -0.12, "Hirshfeld_spin": 0.62}, {"part": "allyl", "count": 2, "distances_Å": {"Pt–C": [2.049, 2.129, 2.837]}, "Hirshfeld_charge_e": -0.44, "Hirshfeld_spin": 0.19}], "angles_degrees": {"allyl–Pt–allyl": [85]}, "zero_point_energy_eV": 3.891, "atoms_Å": "Pt 0.000 0.000 0.000; C 0.392 2.770 0.471; C -0.792 1.799 0.578; C -1.588 1.314 -0.531; H 0.483 3.102 -0.577; H 0.208 3.684 1.071; H -1.252 1.758 1.577; H -1.441 1.755 -1.527; H -2.627 1.021 -0.332; C 1.721 2.068 0.907; C 1.458 0.609 1.304; C 1.960 -0.559 0.610; H 2.208 2.620 1.737; H 2.434 2.085 0.065; H 1.166 0.476 2.357; H 2.696 -0.426 -0.196; H 2.108 -1.480 1.189"}}], "run_times": ["ωB97X-D3(BJ) relaxations of a neutral species, with its vibrations, and its single points in four functionals and with spin–orbit coupling, and its ions at that structure, its Hartree–Fock orbitals and its dipole in small fields, in PySCF (17 atoms): 707 s on 8 vCPUs (AMD EPYC).", "CCSD(T) in a quadruple-zeta basis, in PySCF, 5 runs (17 atoms): 1,857 to 15,764 s each on 32 vCPUs (AMD EPYC, Intel Xeon).", "search over the ions' shapes, conformers and spins, with the learned potential OrbMol-v2, 2 runs (8 to 17 atoms): 38 to 142 s each on 4 vCPUs (AMD EPYC).", "ωB97X-D3(BJ) relaxations of a cation, with its vibrations, and its single points in four functionals and with spin–orbit coupling, in PySCF (17 atoms): 837 s on 8 vCPUs (AMD EPYC).", "ωB97X-D3(BJ) relaxations of an anion, with its vibrations, and its single points in four functionals and with spin–orbit coupling, in PySCF (17 atoms): 1,297 s on 8 vCPUs (Intel Xeon).", "ωB97X-D3(BJ) relaxations of an anion, with a single point in ωB97M-V, in PySCF (17 atoms): 82 s on 8 vCPUs (AMD EPYC).", "ωB97X-D3(BJ) relaxations of a neutral species, with its vibrations, and its single points in four functionals and with spin–orbit coupling, in PySCF (9 atoms): 467 s on 4 vCPUs (AMD EPYC).", "CCSD(T) in a quadruple-zeta basis, in PySCF (9 atoms): 815 s on 16 vCPUs (AMD EPYC).", "ωB97X-D3(BJ) relaxations of a neutral species, with its vibrations, and its single points in four functionals and with spin–orbit coupling, and its ions at that structure, its Hartree–Fock orbitals and its dipole in small fields, in PySCF (8 atoms): 275 s on 4 vCPUs (AMD EPYC).", "CCSD(T) in a quadruple-zeta basis, in PySCF, 3 runs (8 atoms): 22 to 119 s each on 4 vCPUs (AMD EPYC).", "ωB97X-D3(BJ) relaxations of a cation, with its vibrations, and its single points in four functionals and with spin–orbit coupling, in PySCF (8 atoms): 130 s on 4 vCPUs (AMD EPYC).", "ωB97X-D3(BJ) relaxations of an anion, with its vibrations, and its single points in four functionals and with spin–orbit coupling, in PySCF (8 atoms): 205 s on 4 vCPUs (AMD EPYC)."]}